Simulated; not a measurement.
{"formula": "C16H15NO5", "space_group": "P2_1", "property": "refractive index and optical absorption", "method": {"name": "r²SCAN+rVV10 by independent particles, moved to HSE06's gap, without excitons, local fields, phonons or spin–orbit coupling", "program": "dft", "known_error": "In our tests on three crystals of molecules or rare-gas atoms the refractive index was 6 to 9% too high, partly because their relaxed cells are denser than the measured ones."}, "notes": ["Local fields, which are strong in a molecule or a molecular ion, would lower the index most along its bonds, and can halve the birefringence, though they hardly changed a carbonate's.", "The onsets rest on HSE06's gap, which is too narrow in such crystals, and leave out excitons, which lower a real edge and so take back much of that error, or reverse it. In our two tests, that gap lay 0.3 and 0.4 eV above the measured edge of absorption.", "Coordinates of k are in the reciprocal axes of the conventional cell.", "The remaining notes are on the crystal's structure and ground state.", "In a crystal of molecules, the gap in r²SCAN+rVV10 was typically 35 to 45% narrower than by G₀W₀ in our tests."], "values": {"refractive_index_at_long_wavelengths": 1.74, "electronic_permittivity": 3.02, "refractive_index_at_589_nm": 1.79, "refractive_index_at_589_nm_by_polarisation": {"along b": 1.71, "at 29° from a": 1.76, "at 33° from c": 1.88}, "birefringence_at_long_wavelengths": 0.132, "birefringence_at_589_nm": 0.17, "abbe_number": 21, "onset_of_direct_absorption_at_1_per_μm_eV": 4.22, "onset_above_band_gap_eV": 0.03, "onset_of_direct_absorption_at_10_per_μm_eV": 4.26, "direct_absorption_at_589_nm_per_μm": 0, "efficiency_of_an_ideal_solar_cell_0.5_μm_thick_by_direct_absorption_percent": 0.0}, "structure": {"cell": {"a": 5.267, "b": 7.825, "c": 16.503, "beta": 94.09}, "sites": [["C", "2a", 0.0636, 0, 0.1108], ["C", "2a", 0.0981, 0.7029, 0.4848], ["C", "2a", 0.0981, 0.4658, 0.0537], ["C", "2a", 0.187, 0.4527, 0.1348], ["C", "2a", 0.2491, 0.1102, 0.324], ["C", "2a", 0.228, 0.5677, 0.0009], ["C", "2a", 0.2905, 0.8232, 0.523], ["C", "2a", 0.2938, 0.082, 0.7101], ["C", "2a", 0.371, 0.956, 0.3017], ["C", "2a", 0.4015, 0.2404, 0.3024], ["C", "2a", 0.3911, 0.4273, 0.3124], ["C", "2a", 0.3873, 0.0082, 0.632], ["C", "2a", 0.4048, 0.5406, 0.1637], ["C", "2a", 0.4124, 0.5037, 0.7321], ["C", "2a", 0.444, 0.6584, 0.0304], ["C", "2a", 0.4673, 0.1449, 0.889], ["H", "2a", 0.0423, 0.8611, 0.1057], ["H", "2a", 0.0714, 0.8963, 0.9672], ["H", "2a", 0.0898, 0.0361, 0.1744], ["H", "2a", 0.0873, 0.2181, 0.491], ["H", "2a", 0.0698, 0.1239, 0.351], ["H", "2a", 0.0817, 0.7227, 0.4191], ["H", "2a", 0.084, 0.3736, 0.1753], ["H", "2a", 0.1695, 0.573, 0.4958], ["H", "2a", 0.2305, 0.0394, 0.0797], ["H", "2a", 0.2014, 0.4679, 0.3266], ["H", "2a", 0.2991, 0.8278, 0.3071], ["H", "2a", 0.2983, 0.2131, 0.8664], ["H", "2a", 0.2613, 0.4342, 0.7578], ["H", "2a", 0.45, 0.1048, 0.59], ["H", "2a", 0.4599, 0.2398, 1.0109], ["O", "2a", 0.1074, 0.1622, 0.7275], ["O", "2a", 0.16, 0.5867, 0.9206], ["O", "2a", 0.2111, 0.8942, 0.5919], ["O", "2a", 0.39, 0.6769, 0.7319], ["O", "2a", 0.4961, 0.855, 0.4984], ["N", "2a", 0.4941, 0.5256, 0.2453]], "relaxed_in": "r²SCAN+rVV10", "starting_structure": "a measured one from the Crystallography Open Database"}, "ground_state": {"method": "r²SCAN+rVV10", "program": "dft", "energy_above_hull_meV_per_atom": 259, "magnetic_order": "none"}, "notes_on_the_results": {"notes": ["Every transition is moved up by 0.79 eV, which makes the least direct gap 4.22 eV, as in HSE06. The band gap in HSE06 is 4.19 eV, and without phonons nothing is absorbed between the two.", "The transition across r²SCAN+rVV10's least direct gap, at the zone-boundary point k = (0, 0, 0.5), is allowed: its Kane energy 2|p|²/m is 1.51 eV, as a mean over polarisations.", "Some polarisation reaches 1 per μm at 4.22 eV, and at 4.36 eV all of them do, a spread of 0.14 eV. The first polarisation lies at 38° from a and the last at 43° from c, 81° apart.", "Up to 11 eV, the mean ε₂, smoothed by 0.1 eV, has 7 peaks, of which the lowest in energy and the most prominent are 5.0 at 4.4 eV, 1.9 at 5.7 eV, 2.2 at 6.1 eV and 2.4 at 7.1 eV.", "The remaining notes are on the crystal's structure and ground state.", "Its volume ends 9% smaller than in the measured structure from which it began. The calculation leaves out thermal and zero-point expansion."]}, "run_times": {"this_property": ["HSE06 single point with band energies (74 atoms, 8 k-points, bands at 5 k-points): 83 s on 16 vCPUs (Intel Xeon).", "r²SCAN+rVV10 single point with independent-particle optics (74 atoms, 24 k-points, 284 bands, k·p interpolation between the k-points): 99 s on 16 vCPUs (Intel Xeon).", "r²SCAN+rVV10 single point with independent-particle optics (74 atoms, 24 k-points, 1 k-point for the optics, 101 empty bands): 70 s on 16 vCPUs (Intel Xeon).", "Together these used 67 vCPU-minutes."]}}